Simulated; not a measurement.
{"formula": "Tl2CrF5", "space_group": "P4/mmm", "property": "magnetic ground state among collinear orders", "method": {"name": "r²SCAN+U (U = 1 eV on Cr)", "program": "dft", "known_error": "On oxides and halides with a U in our tests, it told rightly whether a magnet has a net moment or is an antiferromagnet in 158 of 184, missed measured ordered moments by 0.3 μB on average, and gave an order to 10 of 11 that really have none. Its competing phases and elements may have used any of our builds. Put on one zero, their energies agreed within 0.13 meV per atom in nine of ten, but about one magnetic run in fifty ended in another state."}, "notes": ["The moments are spins alone, and a site's is that within a sphere whose radius is about 0.4 of its atom's shortest bond.", "The values with spin–orbit coupling rest on a further run, with no atom moved and the spins started along c. All the others leave it out.", "In our tests on five chlorides and bromides, the gap in r²SCAN with a U was up to 1.5 eV too narrow. We have tested no fluoride, whose gap may be several eV too narrow.", "With spin–orbit coupling a gap in r²SCAN+U is usually too narrow, so it needn't be nearer the real one than the gap without."], "caution": "Some of these results are doubtful; see the notes after them.", "values": {"magnetic_order": "antiferromagnetic", "kind_of_order_is_decided_in_this_method": true, "net_moment_μB_per_formula_unit": 0.0, "site_moments_μB": {"Cr": [2.39, -2.39]}, "with_spin_orbit": {"sizes_of_spin_moments_μB": {"Cr": 2.39}}, "without_it_on_the_same_k_points": {"sizes_of_spin_moments_μB": {"Cr": 2.39}}, "list_of_orders": [{"order": "the ground state's order (spins opposed in all of the Cr–Cr pairs at 3.87 Å and all at 6.23 Å)", "energy_meV_per_magnetic_atom": -12.8}, {"order": "spins opposed in all of the Cr–Cr pairs at 3.87 Å and half at 6.23 Å", "energy_meV_per_magnetic_atom": -12.7}, {"order": "spins opposed in all of the Cr–Cr pairs at 3.87 Å and none at 6.23 Å", "energy_meV_per_magnetic_atom": -12.7}, {"order": "spins opposed in none of the Cr–Cr pairs at 3.87 Å and all at 6.23 Å", "energy_meV_per_magnetic_atom": 0.0}, {"order": "parallel spins", "energy_meV_per_magnetic_atom": 0}]}, "structure": {"cell": {"a": 6.234, "c": 3.867}, "sites": [["Tl", "2e", 0, 0.5, 0.5], ["Cr", "1a", 0, 0, 0], ["F", "1b", 0, 0, 0.5], ["F", "4j", 0.2155, 0.2155, 0]], "relaxed_in": "r²SCAN+U (U = 1 eV on Cr)", "starting_structure": "a calculated one from the Alexandria database"}, "ground_state": {"method": "r²SCAN+U", "program": "dft", "energy_above_hull_meV_per_atom": 14}, "notes_on_the_results": {"notes": ["By their coarse meshes of k-points, the list's energies can be several meV off.", "Spins are opposed in all of the Cr–Cr pairs at 3.87 Å. The spins form alternating (111) layers, 2.9 Å apart. The pairs that F bridges at over 140° are Cr–F–Cr at 3.87 Å (180°), all opposed.", "This is the lowest state found from seven collinear starts. The list's distances and energies, per Cr, are from rougher runs with fewer k-points, on the structure relaxed from parallel spins. With the two compared states relaxed and with the full k-points, this state lies 12.9 meV per Cr below parallel spins. The list leaves out further states, from 0.0 up."]}}